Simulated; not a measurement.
{"formula": "Cr0.5Fe1.5B", "space_group": "I4/mcm", "property": "random alloy", "of": {"alloy": "(Cr1-xFex)2B", "x": 0.75}, "method": {"name": "r²SCAN on a special quasirandom cell of 60 atoms, at 0 K and without the entropy of mixing", "program": "The DFT code, and icet 4.0 for the arrangement", "known_error": "We have no test on such alloys, and in our tests on eight alloys of two metals, the mixing energy missed the measured or fitted one by 17 meV per atom on average, and by 48 in Cu–Au."}, "notes": ["In our tests on metals, r²SCAN made strong magnets' moments 14% too large on average, and gave moments to many that have no magnetic order, which can also shift a mixing energy.", "r²SCAN puts the magnetic metals Cr, Fe and Co too low in energy beside many of their compounds, so one that has been made can seem unstable, most of all where that element is among its competing phases. In our tests, the formation energies of CoSb, Co₂P, Zr₂Co, HfCo₂, FeGe, FeSi and Cr₃Si lay about 0.1 to 0.2 eV per atom above measured ones, but those of Pt's alloys with Cr or Fe (CrPt₃, FePt, FePt₃ and Fe₃Pt) lay about as far below."], "caution": "Some of these results are doubtful; see the notes after them.", "values": {"mixing_energy_meV_per_atom": 49.8, "interaction_parameter_eV_per_shared_site": 0.399, "formation_energy_eV_per_atom": -0.187, "net_spin_moment_μB_per_atom": 1.13, "mean_sizes_of_spin_moments_in_atomic_spheres_μB": {"Fe": 2.37, "Cr": 0.54, "B": 0.1}, "density_g_per_cm3": 7.26, "volume_Å3_per_atom": 9.2, "volume_above_vegards_law_percent": 0.3}, "structure": {"cell": {"a": 5.094, "c": 4.253}, "sites": [[{"Cr": 0.25, "Fe": 0.75}, "8h", 0.1672, 0.6672, 0], ["B", "4a", 0, 0, 0.25]], "relaxed_in": "r²SCAN", "starting_structure": "one between the relaxed Cr2B and Fe2B, both begun in the structure of Cr2B, which is a measured one from the Crystallography Open Database"}, "ground_state": {"method": "r²SCAN", "program": "dft", "energy_above_hull_meV_per_atom": 76}, "notes_on_the_results": {"notes": ["The cell didn't keep the structure that is given, since the atoms of one kind of site moved 0.09 Å together, so its values are those of a distorted form.", "Among measured and predicted phases the hull is of Fe2B (I4/mcm), CrB (I4_1/amd) and Fe, and lies 26 meV per atom below the end members in this structure, from which the mixing energy is taken.", "The mixing energy takes the end members on the cell's own k-points, and would be 49.6 meV per atom with them on their usual meshes. In our tests on small cells of metals, the k-points left errors of up to 4 meV per atom in the mixing energy.", "The cell's spins were started in the ferromagnetic order that was found for Fe2B. No other start was tried, so a lower state may exist, and a real alloy's spins may be disordered. The mixing energy is taken from each end member's own lowest state, which for Cr2B has no moments.", "Of its spins, 3 of the 9 on Cr ended against the net moment, and none had turned over.", "The structure is the supercell's average, in Cr2B's symmetry, and the atoms lie up to 0.12 Å from its sites. A learned potential took the relaxation's first steps, and DFT finished it.", "The formation energy is relative to ferromagnetic bcc Fe, antiferromagnetic bcc Cr and α-rhombohedral B.", "Another structure of this formula, one from the Materials Project in space group Fmm2, lies 19 meV per atom above the crystal."]}, "run_times": {"this_property": ["r²SCAN single point, 19 runs: from 4 s (6 atoms, 9×9×9 k-mesh, light settings) to 26 s (6 atoms, 9×9×9 k-mesh, spin-polarised, light settings) on 4 vCPUs, summing to 3.1 min.", "r²SCAN relaxation, 4 runs: from 7 s (6 atoms, 9×9×9 k-mesh, 4 steps) to 64 s (6 atoms, 9×9×9 k-mesh, spin-polarised, 10 steps) on 4 vCPUs, summing to 1.8 min.", "r²SCAN relaxation, 2 runs (spin-polarised): 14 s (12 atoms, 300 k-points, 9 steps) and 28 s (6 atoms, 9×9×9 k-mesh, 13 steps) on 16 vCPUs (Intel Xeon).", "r²SCAN single point with band energies (6 atoms, 768 k-points, bands at 349 k-points): 6 s on 4 vCPUs (Intel Xeon 6975P-C).", "The learned potential PET-OMat, first guess at the structure, which DFT may not use (6 atoms): 11 s on 4 vCPUs (AMD EPYC).", "r²SCAN single point, 13 runs: from 8 s (6 atoms, 192 k-points, spin-polarised) to 24 s (6 atoms, 12×12×12 k-mesh, spin-polarised) on 4 vCPUs (Intel Xeon), summing to 3.2 min.", "r²SCAN single point, 5 runs: from 8 s (6 atoms, 1,800 k-points) to 21 min (60 atoms, 180 k-points, spin-polarised) on 16 vCPUs, summing to 23 min.", "r²SCAN relaxation, 5 runs (spin-polarised): from 6 s (6 atoms, 12×12×12 k-mesh, 6 steps) to 11 min (60 atoms, 75 k-points, 4 steps) on 16 vCPUs, summing to 12 min.", "r²SCAN single point with band energies (6 atoms, 12×12×12 k-mesh, bands at 349 k-points, spin-polarised): 10 s on 16 vCPUs (Intel Xeon).", "The learned potential PET-OMat, relaxations of the shaken end members, with the choice of their supercell (60 atoms): 33 s on 4 vCPUs (Intel Xeon).", "icet and the learned potential PET-OMat, search for a special quasirandom structure, and its relaxation to start DFT from (60 atoms): 34 s on 4 vCPUs (Intel Xeon).", "r²SCAN relaxation, unconverged (60 atoms, 75 k-points, spin-polarised, 6 steps): 27 min on 16 vCPUs (Intel Xeon).", "Together these used 17 vCPU-hours.", "Its runs, timed or not, include those on its pure end members."]}}